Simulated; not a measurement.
{"material": "amorphous SiO₂/largely crystalline HfO₂ with an oxide layer of 75% Dy and 25% Sn", "family": "dipole layers between amorphous silica and largely crystalline hafnia", "design": {"dopant": "Dy", "codopant": "Sn", "share": 25}, "added_cations_1e14_per_cm2": {"Dy": 5.44, "Sn": 1.81}, "method": "Learned potentials made this structure. NEP89 quenched the two films, and PET-MAD relaxed them, and then, with every mass set to 25 u, melted the middle of the stack at 5000 K, held it at 3200 K for 4.5 ps, cooled it to 1400 K in 9 ps and then to 100 K, and relaxed it. r²SCAN in our DFT code at 500 eV (PAW, Γ point, dipole correction) then relaxed it for up to 12 steps, towards 0.12 eV/Å. Atoms tagged 0 stayed where the potentials put them, and those tagged 2 moved as one body. The undoped stacks' and crystalline oxides' values were calculated beforehand in our DFT code, with the same PAW files. A threshold shift is the vacuum step of a blank, which is the same stack with a layer of HfO₂, less this stack's. The learned potential is poor for open 4f shells, so it melted Y in place of Dy, and only the DFT relaxation tells the two apart. There Dy is trivalent, with its 4f electrons held in the core, so their levels are left out of the gap.", "check_against_measurements": "This method missed its check: for six elements, differences between mean shifts were 0.32 V off, where 0.25 was allowed and predicting no change gives 0.44. That supports a large change's direction, and not its size. The other quantities are unchecked. Measured with Dy alone, in other stacks: about −0.25 V from a 1 nm cap, of which an unknown share reached the interface (Van Elshocht et al., Journal of Vacuum Science and Technology B 27, 209, 2009). No measured shift was compared for Sn.", "limits": "There is no silicon channel, gate metal or fixed charge, and the layer was put at the interface by hand. The potentials have no explicit long-range electrostatics. PET-MAD's energies favour large dipoles more than r²SCAN's do, so it probably exaggerates differences between layers. The slab's free faces can set its gap. The melt's height is fixed by an assumed volume for each oxide, which the added thickness mostly repeats.", "note": "This is one small glass. Its step scatters from glass to glass by 0.6 to 1.2 V, depending on the layer, so only the mean of many is a prediction. A state's shares are as our DFT code divides it among the atoms, and another division would give other shares.", "caution": "Some of these results are doubtful; see the notes after them.", "zero_of_the_shifts": "The blank only adds HfO₂ to HfO₂, which should shift nothing, yet its vacuum step lies 0.26 ± 0.05 V from that of the stack with no layer, for an unknown cause. So the zero of these shifts is unsure by about that much, and those from the blank were mostly more negative than the measured ones. This layer's mean shift is negative from the blank and positive from the stack with no layer, so the calculation doesn't show which way it moves a threshold.", "threshold_shift_of_all_cells_V": {"mean": -0.245, "standard_error": 0.073, "cells": 123, "mean_from_the_stack_with_no_layer": 0.01}, "r2SCAN": {"vacuum_step_hafnia_less_silica_eV": -1.358, "slab_gap_eV": 3.63, "highest_filled_state_shares": {"O": 0.94, "Si": 0.0, "Hf": 0.03, "Sn": 0.0, "Dy": 0.03}, "lowest_empty_state_shares": {"O": 0.58, "Si": 0.04, "Hf": 0.1, "Sn": 0.24, "Dy": 0.05}, "threshold_shift_V": 0.267, "largest_force_left_eV_per_angstrom": 0.707, "dopants": {"Dy": {"effective_coordination_number": 5.54, "oxygen_bond_angstrom": 2.292, "share_of_its_oxygens_on_Si": 0.3, "share_of_its_oxygens_on_Hf": 0.78}, "Sn": {"effective_coordination_number": 5.24, "oxygen_bond_angstrom": 2.058, "share_of_its_oxygens_on_Si": 0.36, "share_of_its_oxygens_on_Hf": 0.73}}, "Si_O_Si_bridges": 41, "oxygens_on_one_Si": 14, "O_O_bonds": 0}, "structure_from_the_learned_potentials": {"cell_angstrom": [10.5, 10.5, 30.0], "elements": "O O O Si O O Si Si O O O O O O Si O O Si Si O O O Si O O Si Si Si Si O O O Si Si O O O O O O O O O Si O Si O O O O O O Si Si Si O Si O Si O Si O O Si O Si Si O O O O O O O Hf Hf O O O Hf O O O Hf O Hf Hf O O O O Hf O Hf O O Hf O Hf O Hf O O Hf O Hf O O O O O O Hf O O O O Hf Hf Hf O O O O O Hf O Hf O O O Hf Hf Hf O O Hf O Hf O O O O O Sn O O Dy Dy O Dy O O O Sn O Dy O Dy O O O O O Dy", "tags": "010101000100110001111001111100000010100001110011001100111000000011110011212111122111122221111111211112222122122221112211222111121211211221221121111111111111111111111", "positions_angstrom": [[1.491, 1.993, 9.119], [2.331, 4.176, 10.608], [9.067, 2.102, 5.613], [4.541, 9.182, 11.783], [9.126, 8.83, 7.771], [0.68, 5.852, 11.469], [10.117, 4.784, 8.495], [3.852, 3.66, 6.782], [1.049, 8.034, 7.837], [5.668, 10.316, 12.206], [8.272, 7.332, 5.77], [5.706, 0.946, 8.34], [7.367, 2.39, 9.734], [0.335, 10.164, 9.259], [5.2, 6.271, 7.397], [8.322, 10.027, 5.575], [3.523, 3.583, 8.342], [0.541, 1.05, 10.005], [1.703, 4.727, 11.999], [0.926, 3.594, 12.849], [7.576, 8.545, 12.502], [2.605, 4.09, 5.87], [10.39, 8.672, 8.773], [1.225, 0.97, 11.523], [9.56, 4.379, 9.973], [8.652, 3.071, 10.496], [7.299, 10.016, 11.896], [6.939, 5.828, 14.916], [1.323, 4.971, 6.244], [8.034, 4.657, 5.967], [4.728, 7.453, 6.391], [4.507, 6.543, 8.844], [7.152, 0.854, 9.091], [3.943, 8.838, 6.687], [2.404, 7.554, 10.382], [4.949, 4.838, 6.692], [8.441, 3.273, 12.051], [9.481, 3.463, 7.791], [6.614, 1.457, 5.894], [8.233, 0.871, 7.872], [0.058, 4.29, 5.505], [7.405, 10.268, 10.273], [2.708, 5.466, 13.076], [3.76, 7.819, 9.495], [1.112, 4.947, 7.872], [1.286, 8.006, 6.225], [9.678, 1.748, 10.456], [3.573, 1.986, 10.624], [4.82, 10.1, 6.26], [6.773, 6.34, 7.658], [7.881, 4.532, 14.883], [10.277, 7.85, 10.151], [9.26, 3.594, 6.174], [5.319, 1.043, 6.75], [2.747, 2.968, 9.618], [7.876, 7.168, 15.115], [2.874, 0.994, 11.706], [9.29, 6.03, 7.855], [9.034, 8.709, 6.146], [0.013, 8.662, 5.497], [8.076, 6.075, 6.774], [2.578, 8.879, 5.836], [1.52, 6.485, 5.747], [8.101, 0.973, 6.249], [2.229, 8.012, 14.845], [0.959, 7.394, 11.175], [0.704, 7.829, 14.281], [0.826, 8.096, 12.644], [3.565, 8.89, 8.266], [4.25, 2.17, 6.354], [4.936, 8.247, 10.556], [8.228, 0.349, 12.948], [6.914, 5.428, 23.797], [7.446, 4.069, 20.68], [4.201, 5.665, 23.897], [1.252, 8.422, 19.666], [4.9, 5.991, 18.754], [0.968, 10.267, 20.435], [3.282, 1.228, 13.227], [4.318, 1.762, 23.936], [8.225, 0.313, 23.939], [5.392, 0.739, 18.433], [0.325, 5.84, 18.931], [9.843, 1.515, 19.881], [10.346, 2.027, 15.132], [6.983, 7.355, 23.11], [1.419, 3.621, 22.328], [5.28, 7.378, 24.33], [10.499, 3.545, 23.916], [8.168, 2.194, 18.543], [5.513, 1.386, 15.523], [8.329, 8.972, 19.861], [3.115, 8.808, 18.87], [4.51, 0.172, 14.424], [8.486, 1.38, 21.529], [0.58, 1.921, 18.251], [9.576, 9.135, 23.732], [2.104, 4.021, 20.53], [0.978, 3.959, 18.577], [9.344, 10.358, 18.831], [3.099, 8.425, 16.905], [8.042, 8.113, 24.503], [8.328, 6.238, 21.966], [9.192, 5.164, 23.49], [5.709, 2.011, 22.503], [6.323, 2.32, 19.331], [2.732, 2.171, 22.855], [4.912, 5.452, 22.082], [6.27, 5.65, 16.445], [2.347, 5.077, 23.334], [2.996, 0.054, 24.096], [8.501, 9.068, 22.022], [6.403, 3.933, 22.348], [6.086, 9.397, 14.926], [3.454, 9.732, 21.732], [2.954, 4.464, 18.326], [10.275, 6.824, 23.976], [4.191, 8.991, 23.566], [6.576, 7.029, 18.033], [4.38, 4.693, 16.957], [4.649, 3.712, 24.411], [5.509, 0.072, 24.056], [8.036, 3.352, 23.395], [8.171, 5.58, 18.344], [9.844, 7.701, 20.153], [9.13, 5.44, 20.199], [4.939, 3.436, 20.402], [9.403, 1.856, 23.273], [2.242, 6.992, 20.775], [0.224, 0.407, 23.884], [6.634, 7.803, 19.9], [3.837, 5.038, 20.179], [6.845, 0.172, 22.431], [8.028, 9.046, 14.434], [8.122, 10.468, 16.111], [2.895, 7.405, 23.792], [1.705, 0.275, 22.363], [3.086, 4.027, 15.665], [1.311, 6.882, 22.585], [5.816, 8.826, 22.163], [0.428, 1.89, 21.748], [0.06, 5.235, 21.909], [0.853, 8.851, 22.699], [6.738, 0.063, 20.384], [3.814, 6.736, 14.13], [9.971, 3.606, 19.917], [1.047, 8.32, 17.543], [9.81, 1.96, 12.985], [7.986, 3.819, 16.941], [10.36, 4.399, 16.871], [10.161, 0.465, 16.692], [10.145, 8.96, 14.89], [3.839, 6.642, 16.178], [3.441, 10.095, 15.97], [6.207, 10.453, 16.779], [5.41, 8.672, 17.506], [9.916, 6.758, 17.081], [4.184, 8.501, 13.195], [1.049, 4.122, 15.02], [0.282, 6.372, 14.894], [5.664, 6.004, 13.925], [8.256, 8.151, 17.883], [3.264, 9.998, 11.243], [5.869, 3.403, 17.718], [4.92, 9.336, 19.986]]}, "structure_after_r2SCAN": {"cell_angstrom": [10.5, 10.5, 30.0], "elements": "O O O Si O O Si Si O O O O O O Si O O Si Si O O O Si O O Si Si Si Si O O O Si Si O O O O O O O O O Si O Si O O O O O O Si Si Si O Si O Si O Si O O Si O Si Si O O O O O O O Hf Hf O O O Hf O O O Hf O Hf Hf O O O O Hf O Hf O O Hf O Hf O Hf O O Hf O Hf O O O O O O Hf O O O O Hf Hf Hf O O O O O Hf O Hf O O O Hf Hf Hf O O Hf O Hf O O O O O Sn O O Dy Dy O Dy O O O Sn O Dy O Dy O O O O O Dy", "tags": "010101000100110001111001111100000010100001110011001100111000000011110011212111122111122221111111211112222122122221112211222111121211211221221121111111111111111111111", "positions_angstrom": [[1.491, 1.993, 9.119], [2.484, 3.925, 10.673], [9.067, 2.102, 5.613], [4.78, 8.921, 11.88], [9.126, 8.83, 7.771], [0.865, 5.789, 11.296], [10.117, 4.784, 8.495], [3.852, 3.66, 6.782], [1.049, 8.034, 7.837], [5.882, 10.14, 12.244], [8.272, 7.332, 5.77], [5.706, 0.946, 8.34], [7.421, 2.377, 9.698], [0.241, 10.193, 9.318], [5.2, 6.271, 7.397], [8.322, 10.027, 5.575], [3.523, 3.583, 8.342], [0.576, 1.064, 10.1], [1.774, 4.629, 11.91], [0.852, 3.642, 12.816], [8.091, 8.669, 12.34], [2.605, 4.09, 5.87], [10.39, 8.672, 8.773], [1.425, 0.857, 11.491], [9.592, 4.4, 9.969], [8.665, 3.105, 10.473], [7.533, 10.088, 11.862], [7.572, 5.643, 14.654], [1.323, 4.971, 6.244], [8.034, 4.657, 5.967], [4.728, 7.453, 6.391], [4.507, 6.543, 8.844], [7.152, 0.854, 9.091], [3.943, 8.838, 6.687], [2.537, 7.599, 10.376], [4.949, 4.838, 6.692], [8.184, 3.517, 11.915], [9.481, 3.463, 7.791], [6.614, 1.457, 5.894], [8.233, 0.871, 7.872], [0.058, 4.29, 5.505], [7.481, 10.29, 10.25], [2.82, 5.285, 12.99], [3.849, 7.859, 9.474], [1.112, 4.947, 7.872], [1.286, 8.006, 6.225], [9.78, 1.866, 10.643], [3.684, 1.678, 10.449], [4.82, 10.1, 6.26], [6.773, 6.34, 7.658], [8.589, 4.358, 14.604], [10.386, 7.827, 10.151], [9.26, 3.594, 6.174], [5.319, 1.043, 6.75], [2.843, 2.8, 9.588], [8.318, 7.094, 14.615], [3.042, 0.886, 11.743], [9.29, 6.03, 7.855], [9.034, 8.709, 6.146], [0.013, 8.662, 5.497], [8.076, 6.075, 6.774], [2.578, 8.879, 5.836], [1.52, 6.485, 5.747], [8.101, 0.973, 6.249], [2.745, 7.866, 14.773], [1.108, 7.353, 11.12], [1.187, 7.795, 14.239], [1.098, 7.991, 12.611], [3.565, 8.89, 8.266], [4.25, 2.17, 6.354], [5.082, 8.43, 10.372], [8.333, 0.539, 12.897], [7.798, 5.476, 23.568], [8.34, 4.095, 20.458], [5.086, 5.713, 23.668], [2.1, 8.504, 19.449], [5.752, 5.934, 18.475], [1.81, 10.364, 20.21], [3.612, 1.466, 13.154], [5.202, 1.81, 23.707], [9.11, 0.361, 23.71], [6.09, 0.802, 18.252], [1.291, 5.832, 18.795], [10.778, 1.515, 19.687], [10.544, 2.275, 15.31], [7.867, 7.403, 22.882], [2.304, 3.669, 22.099], [6.164, 7.426, 24.101], [11.383, 3.593, 23.687], [9.057, 2.15, 18.312], [6.074, 1.611, 15.304], [9.124, 8.99, 19.637], [3.914, 8.881, 18.605], [5.045, 0.448, 14.195], [9.365, 1.414, 21.306], [1.425, 1.944, 18.036], [10.46, 9.183, 23.503], [3.016, 4.079, 20.311], [1.893, 3.951, 18.401], [10.178, 10.357, 18.658], [3.809, 8.475, 16.632], [8.926, 8.161, 24.274], [9.213, 6.286, 21.737], [10.076, 5.212, 23.262], [6.593, 2.059, 22.274], [7.217, 2.282, 19.12], [3.616, 2.219, 22.626], [5.796, 5.5, 21.853], [7.211, 5.586, 16.289], [3.232, 5.125, 23.105], [3.88, 0.102, 23.867], [9.385, 9.116, 21.793], [7.288, 3.981, 22.12], [6.583, 9.539, 14.713], [4.325, 9.794, 21.487], [3.914, 4.246, 18.081], [11.159, 6.872, 23.748], [5.075, 9.04, 23.337], [7.378, 7.11, 17.754], [5.292, 4.716, 16.761], [5.533, 3.76, 24.182], [6.394, 0.12, 23.828], [8.921, 3.4, 23.166], [9.057, 5.652, 18.183], [10.651, 7.715, 19.813], [10.008, 5.441, 19.999], [5.862, 3.422, 20.217], [10.287, 1.905, 23.044], [3.093, 7.105, 20.56], [1.108, 0.455, 23.655], [7.424, 7.839, 19.635], [4.768, 4.982, 19.96], [7.73, 0.22, 22.202], [8.518, 9.03, 14.281], [8.642, 10.523, 15.916], [3.779, 7.453, 23.563], [2.589, 0.323, 22.134], [3.795, 4.48, 15.337], [2.195, 6.93, 22.356], [6.7, 8.874, 21.934], [1.318, 1.942, 21.539], [0.946, 5.278, 21.685], [1.737, 8.899, 22.47], [7.583, 0.125, 20.127], [4.257, 6.213, 14.129], [10.867, 3.605, 19.728], [1.819, 8.383, 17.383], [9.396, 2.545, 13.312], [8.96, 3.795, 16.789], [11.213, 4.467, 16.78], [10.648, 0.48, 16.564], [10.655, 8.959, 14.85], [4.71, 6.741, 16.092], [4.083, 10.195, 15.721], [6.731, 10.572, 16.52], [6.186, 8.743, 17.312], [10.757, 6.807, 17.089], [4.782, 7.784, 12.996], [1.602, 4.19, 14.836], [0.731, 6.349, 14.862], [6.135, 5.458, 13.94], [9.033, 8.206, 17.583], [3.405, 9.793, 11.802], [6.769, 3.379, 17.525], [5.732, 9.399, 19.73]]}, "notes_on_the_results": {"known_limit": "Where our DFT code holds a lanthanide's 4f shell in the core, it uses pslibrary's PAW files with an added f projector. That projector was set by agreement with VASP, so a repeat in VASP isn't wholly independent. "}, "run_times": ["melt and quench of 2 cells with the learned potential PET-MAD, 64 runs (165 atoms): 2,145 to 5,283 s each on 4 vCPUs (AMD EPYC, Intel Xeon).", "r²SCAN relaxation in our DFT code, 126 runs (165 atoms): 118 to 1,327 s each on 16 vCPUs (AMD EPYC, Intel Xeon).", "HSE06 single point in our DFT code, 4 runs (165 atoms): 868 to 1,175 s each on 16 vCPUs (AMD EPYC, Intel Xeon)."]}